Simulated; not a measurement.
{"formula": "Ga7Te10", "space_group": "R32", "property": "large polarons", "method": {"name": "r²SCAN+rVV10, by Fröhlich's model and Feynman's solution of it, from the band masses, the Born charges and the vibrations at Γ, with the response to a field in r²SCAN", "program": "dft", "known_error": "In our tests on six simple semiconductors and halides, the electrons' coupling lay within 20% of the value that follows from measurements in five (listed by Devreese, arXiv:cond-mat/0004497) and was half of it in CuCl (whose measured phonon we took from memory), and holes, edges of d or f bands and compounds of Pb, Bi or Po weren't tested."}, "notes": ["Spin–orbit coupling is left out. Where an edge is made of the levels of Te, other than s levels, it can change that carrier's mass severalfold, and the other values change with the mass.", "Masses are in electron masses, at the polar phonons' energy from each band edge, and α is the Fröhlich coupling. The model leaves out short-range forces, which can trap a carrier whatever its α.", "Here k is in the reciprocal vectors of the cell that is given.", "The remaining notes are on the crystal's structure and ground state.", "Without spin–orbit coupling, a narrow gap in r²SCAN+rVV10 of a compound of Sb, Te, Hg or Tl can be too wide as well as too narrow."], "caution": "Some of these results are doubtful; see the notes after them.", "structure": {"cell": {"a": 14.389, "c": 17.886}, "sites": [["Ga", "6c", 0, 0, 0.069], ["Ga", "18f", 0.0042, 0.4166, 0.7488], ["Ga", "18f", 0.0787, 0.1929, 0.2691], ["Te", "6c", 0, 0, 0.332], ["Te", "9d", 0.5872, 0, 0], ["Te", "9e", 0.1717, 0, 0.5], ["Te", "18f", 0.0316, 0.4665, 0.3954], ["Te", "18f", 0.0532, 0.8621, 0.1279]], "relaxed_in": "r²SCAN+rVV10", "starting_structure": "a measured one from the Crystallography Open Database"}, "values": {"electron_frohlich_coupling": null, "electron_polaron_binding_meV": null, "electron_polaron_mass_m_e": null, "hole_frohlich_coupling": 1.07, "hole_polaron_binding_meV": 22, "hole_polaron_mass_m_e": 2.5, "mean_longitudinal_polar_phonon_meV": 20}, "ground_state": {"method": "r²SCAN+rVV10", "program": "dft", "energy_above_hull_meV_per_atom": 0, "magnetic_order": "none"}, "notes_on_the_results": {"notes": ["ε∞ is 9.02 and ε₀ is 11.8, and 1/ε∞ − 1/ε₀, as a mean over directions, is 0.0258. The longitudinal polar modes that screen most lie between 7 and 30 meV. One mean stands for them only roughly.", "Electrons, at the zone-boundary point k = (0.5, 0, 0.5): the conductivity mass is 0.67, and α uses ⟨√m⟩² = 0.92. Summed over the polar modes, α is 0.66, and with a mean phonon of 20 meV the length √(ħ/2mω) is 14.4 Å. The polaron is bound by 13.4 meV, and its mass is 0.78. With the band's anisotropy, the coupling adds to the polaron's mass, to first order, as α = 0.89 would in a round band. By direction and band, the masses run from about 0.35 to 2.8 or more, so one mass stands for them only roughly. None of these numbers for the electrons counts as a value, since in r²SCAN+rVV10 another valley, or a flat stretch of the band, lies within 0.05 eV of their edge, and the model leaves that out.", "Holes, at a point near k = (0.33, 0, 0): the conductivity mass is 1.9, and α uses ⟨√m⟩² = 2.4. Summed over the polar modes, α is 1.07, and with a mean phonon of 20 meV the length √(ħ/2mω) is 9.0 Å. The polaron is bound by 21.6 meV, and its mass is 2.5. With the band's anisotropy, the coupling adds to the polaron's mass, to first order, as α = 1.36 would in a round band. By direction and band, the masses run from about 1.1 to 7.2 or more, so one mass stands for them only roughly. At the zone-boundary point k = (0.5, 0, 0.5) the valence bands are within 0.04 eV of this edge, which a parabola with that conductivity mass wouldn't be, so the holes' values are rough.", "Each band within 0.12 eV of an edge is calculated out to 0.4 Å⁻¹ from it, and interpolated smoothly between the calculated directions. The conductivity mass is from the carriers' mean squared speed in those bands, by Boltzmann's weights. Their kT is set to two fifths of the phonons' energy, so that a parabolic band's current would be carried at that energy.", "For the coupling and the range of masses, a band is taken as a parabola in each direction, which understates α and the polaron's mass where it flattens further out. Where it doesn't reach the phonons' energy, the parabola is fitted where it comes nearest to that, and is rough. In the coupling, a split-off band counts by its Boltzmann factor at 300 K, or is left out if it's over 0.04 eV away and flat in some direction. A polaron's mass is the conductivity mass times the factor that Feynman's whole solution gives for the ellipsoid that best fits its band.", "With so narrow a calculated gap, ε∞ and a light band's mass can be far off, and the polarons' values with them."]}, "run_times": {"this_property": ["r²SCAN+rVV10 finite-difference Γ-point phonons with their ground state (34 atoms, 3×3×3 k-mesh): 32 s on one H100 GPU.", "r²SCAN DFPT permittivity and Born charges with their ground state (34 atoms, 3×3×3 k-mesh, 5×5×5 k-mesh for the density and further k-points of its own for the field's response): 5.8 min on 16 vCPUs (Intel Xeon 6975P-C).", "r²SCAN+rVV10 single point with band energies, 5 runs (34 atoms, 3×3×3 k-mesh): from 17 s (bands at 1 k-point) to 4.6 min (bands at 204 k-points) on 16 vCPUs, summing to 13 min.", "Together these used 4.9 vCPU-hours and 32 s of an H100."]}}